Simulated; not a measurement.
{"formula": "BaZnSiO4", "space_group": "P6_3", "property": "Seebeck coefficient against doping and temperature", "of": {"carriers": "holes"}, "method": {"name": "Boltzmann equation at a constant relaxation time, on r²SCAN's bands with spin–orbit coupling", "program": "The DFT code and BoltzTraP2 26.3.1", "known_error": "In our only tests with gaps over 1 eV in r²SCAN, on three oxides and TiCoSb, whose gaps reach 2.2 eV, it fell short of all 14 measured coefficients, typically by a third. Our checks add no k-points between the lines that a note describes, so a value can occasionally be off by several times what they show, above all where many bands cross near an edge, as in a supercell."}, "notes": ["Each mass is that of one parabolic band with as many holes and the same conductivity or Seebeck coefficient.", "The values without an axis are for grains of all orientations side by side.", "While one sign of carrier conducts, the coefficient depends on how the relaxation time changes with energy, and not on its length. The second set of values has scattering in proportion to the density of states, which in doped crystals missed measurements by more, nearly always falling short, and sometimes had the wrong sign.", "The highest power factor is sought among the dopings of 10¹⁷ to 10²¹ per cm³ that give the coefficient the carriers' own sign, and leave the Fermi level within 0.5 eV of the gap.", "Doping only moves the Fermi level in the static crystal's bands, which is crude at 10²¹ per cm³. Phonon drag and polarons are left out, and whether the crystal can be so doped or so heated isn't calculated.", "The remaining notes are on the crystal's structure and ground state.", "The gap in r²SCAN is typically 20 to 30% too narrow, by our tests."], "caution": "Some of these results are doubtful; see the notes after them.", "values": {"net_doping_per_cm3": [1e+18, 1e+19, 1e+20, 1e+21], "seebeck_coefficient_microvolt_per_K": {"300 K": [746, 548, 350, 160], "600 K": [830, 631, 433, 238], "900 K": [869, 670, 472, 275]}, "seebeck_coefficient_with_scattering_by_density_of_states_microvolt_per_K": {"300 K": [683, 485, 288, 105], "600 K": [787, 588, 391, 199], "900 K": [846, 647, 449, 255]}, "seebeck_coefficient_by_axis_microvolt_per_K": {"a": {"300 K": [741, 543, 345, 157], "600 K": [829, 631, 433, 238], "900 K": [870, 672, 474, 276]}, "c": {"300 K": [null, null, null, null], "600 K": [null, null, null, null], "900 K": [null, null, null, null]}}, "conductivity_over_relaxation_time_1e18_per_ohm_m_s": {"300 K": [null, null, null, null], "600 K": [null, null, null, null], "900 K": [null, null, null, null]}, "conductivity_over_relaxation_time_by_axis_1e18_per_ohm_m_s": {"a": {"300 K": [0.0013, 0.013, 0.13, 1.0], "600 K": [0.0007, 0.007, 0.069, 0.63], "900 K": [0.0005, 0.005, 0.05, 0.47]}, "c": {"300 K": [null, null, null, null], "600 K": [null, null, null, null], "900 K": [null, null, null, null]}}, "fermi_level_below_the_valence_band_top_eV": {"300 K": [-0.17, -0.11, -0.05, 0.01], "600 K": [-0.41, -0.29, -0.17, -0.04], "900 K": [-0.66, -0.48, -0.3, -0.12]}, "conductivity_mass_in_electron_masses": {"300 K": [null, null, null, null], "600 K": [null, null, null, null], "900 K": [null, null, null, null]}, "seebeck_mass_in_electron_masses": {"300 K": [7.1, 7.1, 7.0, 6.7], "600 K": [6.7, 6.7, 6.7, 6.6], "900 K": [6.1, 6.1, 6.1, 6.0]}, "highest_power_factor_over_relaxation_time_1e10_W_per_m_K2_s": {"300 K": null, "600 K": null, "900 K": null}, "doping_at_that_power_factor_per_cm3": {"300 K": null, "600 K": null, "900 K": null}, "seebeck_coefficient_at_that_power_factor_microvolt_per_K": {"300 K": null, "600 K": null, "900 K": null}, "gap_of_these_bands_eV": 4.28}, "structure": {"cell": {"a": 9.097, "c": 8.727}, "sites": [["Ba", "2a", 0, 0, 0], ["Ba", "2b", "1/3", "2/3", 0.0291], ["Ba", "2b", "1/3", "2/3", 0.5301], ["Zn", "6c", 0.0107, 0.3299, 0.2171], ["Si", "6c", 0.0119, 0.3399, 0.8185], ["O", "6c", 0.0657, 0.3486, 0.9979], ["O", "6c", 0.0882, 0.2344, 0.7297], ["O", "6c", 0.0957, 0.5349, 0.757], ["O", "6c", 0.1945, 0.7616, 0.3009]], "relaxed_in": "r²SCAN", "starting_structure": "a calculated one from the Materials Project"}, "ground_state": {"method": "r²SCAN", "program": "dft", "energy_above_hull_meV_per_atom": 10, "magnetic_order": "none"}, "notes_on_the_results": {"notes": ["The holes are so heavy that they may hop rather than move in bands, which the calculation assumes.", "The bands have a gap of 4.28 eV, against a gap of 4.29 eV without spin–orbit coupling.", "Within 0.3 eV of their top, the valence bands have maxima at a point near k = (0, 0, 0.19) (2 valleys), at L (3 valleys, in one spin–orbit branch, 0.05 eV lower), at L (one valley, in one spin–orbit branch, 0.05 eV lower), at Γ (one valley, shared by 2 bands, 0.06 eV lower) and further off at other points. Here k is in the reciprocal axes of the conventional cell. Valleys with a barrier of under 15 meV between them count as one. Where the coupling parts the spins, a valley that is named for a point may lie beside it. Where two bands cross, the interpolation can make the crossing look like a valley.", "The sums count the calculated bands' states within 1.2 eV of the band edges, with BoltzTraP2's limit on the Fermi function's argument (fd._FD_XMAX) set to 60. For the second set, our script finds the mean squared velocity at each energy in bins of 0.005 meV, on up to eight randomly shifted k-meshes.", "BoltzTraP2 interpolated the bands from 55 k-points that symmetry leaves distinct, and misses further points near the edges by about 2 meV. The crystal's lattice planes lie up to 8.7 Å apart, so each k-point near a band edge was put on a line of 20 across the zone, at right angles to those planes. As a check, the sums were repeated with lines of half as many, and with a Fourier series that is smoother from one line to the next, each time with other random shifts. That changes the given tables of Seebeck coefficients and conductivities by 4% or less, with a coefficient's size taken as at least 86 μV/K and at most 500. Any that it changes by over 5%, or doesn't give, is null, as is an axis's coefficient wherever its conductivity is. So is any mass or power factor that rests on one, or itself changes by over 10%, or whose best doping isn't settled."]}, "run_times": {"this_property": ["r²SCAN+SOC single point with band energies, 2 runs (42 atoms, 3×3×3 k-mesh): 75 s (bands at 12 k-points) and 99 s (bands at 30 k-points) on 16 vCPUs (AMD EPYC).", "r²SCAN+SOC single point with band energies (42 atoms, 3×3×3 k-mesh, bands at 43 k-points): 7.3 min on 16 vCPUs (Intel Xeon).", "BoltzTraP2, band interpolation and Boltzmann transport, 3 runs (42 atoms, 58 bands): from 46 s (30 irreducible k-points) to 59 s (55 irreducible k-points) on 4 vCPUs (AMD EPYC), summing to 2.7 min.", "BoltzTraP2, band interpolation and search for valleys (42 atoms, 58 bands, 18 irreducible k-points): 3 s on 4 vCPUs (AMD EPYC).", "Together these used 2.9 vCPU-hours."]}}